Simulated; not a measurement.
{"formula": "Ca6Mg5Ga", "space_group": "Immm", "property": "orbital make-up of the electronic states", "method": {"name": "r²SCAN, with Löwdin's projections of the states", "program": "our DFT code", "known_error": "In our tests on 61 crystals, our DFT code and VASP agreed within 0.05 eV on a centre and 1 point on a share nine times in ten, but another choice of orbitals often changes a share by 10 to 60% of itself, and typically moves a centre by 0.1 eV, or by 0.3 for an early metal's d and 0.7 for a metal's p."}, "notes": ["Our DFT code projects the states on free atoms' orbitals, made orthogonal by Löwdin's method, and our own script averages over energy, so counts and shares are approximate.", "A shell's centre is the mean energy of the middle 80% of its filled states, over all its element's atoms, and its marks are the means around their 10% and 90% points. Its count includes its share of the bonds, so a formally empty shell has one too.", "Energies are from the Fermi level, and states are counted down to −17 eV. A shell may have gaps between its marks, so its centre is a mean and needn't be a level. Weight in a distant band can pull a mark far out, and the centre too.", "Densities of states are of both spins, and are converged to about 5%, except beside narrow peaks and in dips. Those at the Fermi level are averaged over about 0.1 eV, so beside a steep edge they take in its tail.", "The empty d shell of Ca is projected on for the shares, and not for the counts.", "The d shell of Ca is wide enough to take in part of the neighbours' states, so its weight at the Fermi level can be too high."], "caution": "Some of these results are doubtful; see the notes after them.", "values": {"filled_shells": {"Ga 4s": {"electrons_per_atom": 1.7, "centre_eV": -5.65, "lower_mark_eV": -6.3, "upper_mark_eV": -2.8}, "Ga 4p": {"electrons_per_atom": 3.6, "centre_eV": -1.17, "lower_mark_eV": -2.8, "upper_mark_eV": -0.3}}, "states_at_the_fermi_level_per_eV_per_atom": 0.66, "mean_states_per_eV_per_atom_in_ranges_from_the_fermi_level": {"−1.5 to 0 eV": 0.61, "−0.3 to 0 eV": 0.74, "0 to 0.3 eV": 0.64, "0 to 1.5 eV": 0.6}, "shares_at_the_fermi_level_percent": {"Ca 3d": 50, "Ga 4p": 9, "the rest": 41}, "states_at_the_fermi_level_per_eV_per_atom_of_its_element": {"Ca 3d": 0.66, "Ga 4s": 0.024, "Ga 4p": 0.72}}, "structure": {"cell": {"a": 5.5, "b": 7.87, "c": 16.553}, "sites": [["Ca", "4g", 0, 0.2695, 0], ["Ca", "8l", 0, 0.2391, 0.3415], ["Mg", "2b", 0, 0.5, 0.5], ["Mg", "4i", 0, 0, 0.1666], ["Mg", "4j", 0.5, 0, 0.3203], ["Ga", "2c", 0.5, 0.5, 0]], "relaxed_in": "r²SCAN", "starting_structure": "a calculated one from the Alexandria database"}, "ground_state": {"method": "r²SCAN", "program": "our DFT code", "energy_above_hull_meV_per_atom": 40, "magnetic_order": "none"}, "notes_on_the_results": {"notes": ["Within 1.5 eV of the Fermi level the density of states, per eV and atom and averaged over about 0.1 eV, is highest (0.81) at −0.25 eV. Within 1.5 eV of the Fermi level it is lowest (0.39) at −1.35 eV.", "The rest of the states lies in shells that aren't named, such as most elements' outer s, or in no orbital, as between the atoms. At the Fermi level it is so large that the named shells are a poor description. Most metals' empty p shells aren't projected on, so their neighbours' counts and shares take in part of that weight."]}, "run_times": {"this_property": ["Our DFT code, r²SCAN single point with density of states, 2 runs (12 atoms, 7×7×7 k-mesh, 13×13×13 k-mesh for the density of states): 62 to 81 s each on 16 vCPUs (AMD EPYC).", "Of these, the runs added for the analysis of the shells (methods run: r²SCAN) used 17 vCPU-minutes.", "Of these, the runs added for the analysis of the Fermi level (methods run: r²SCAN) used 22 vCPU-minutes.", "A calculation may also rest on runs that weren't added for it."]}}